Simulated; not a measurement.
{"formula": "Ca2Bi", "space_group": "I4/mmm", "property": "lattice thermal conductivity", "of": {"temperature_K": 600}, "method": {"name": "the phonons' Boltzmann equation with three-phonon, four-phonon and isotope scattering, and wave-like tunnelling between branches, on forces from r²SCAN+rVV10", "program": "The DFT code, phono3py 4.13 and FourPhonon 1.3, with our own scripts for the force constants", "known_error": "In our test of r²SCAN near 300 K on 7 crystals with such strongly damped phonons, it was typically a factor of 1.4 from the measured value, and mostly too low."}, "notes": ["The conductivity is a mean over directions, for the perfect lattice as it is at 0 K, whether or not that survives to this temperature.", "The force constants were fitted to the forces in 108 randomly displaced supercells, without the long-range forces of Born charges, for which the crystal's gap in r²SCAN+rVV10 is too narrow.", "The strongest bonds set the cubic forces' share, which says little of a loosely held atom.", "The carriers' medians are weighted by the heat that each mode carries, and that of the free path needn't be the product of the other two. These medians follow whichever modes still carry the heat, so more scattering can raise them.", "Branches are counted from the lowest at each wavevector.", "The phonons' mesh has 2,250 wavevectors, and a listed mode's share of the heat is that of all its equivalent wavevectors together. The modes nearest Γ also stand for the longer waves that the mesh misses, so their shares, and those of the lowest frequencies, depend on the mesh.", "Tunnelling between branches is in the conductivity, and is left out of the shares of the heat and of the medians.", "The grains' walls are taken to scatter every phonon. The values by axis within one grain have the bulk crystal's tunnelling.", "An element's sites are numbered in the order in which the structure lists them.", "Wavevectors q are in the reciprocal axes of the conventional cell.", "The vibrations are calculated without spin–orbit coupling, which can shift them with such heavy atoms.", "The remaining notes are on the crystal's structure and ground state.", "Without spin–orbit coupling, the gap in r²SCAN+rVV10 of a compound of Pb, Bi or Po can be far wider than the real one, as it is in PbTe and Bi₂Te₃."], "caution": "Some of these results are doubtful; see the notes after them.", "values": {"conductivity_W_per_m_K": 1.5, "conductivity_by_axis_W_per_m_K": {"a": 1.6, "b": 1.6, "c": 1.3}, "isotopically_pure_conductivity_W_per_m_K": 1.5, "conductivity_in_100_nm_grains_W_per_m_K": 1.1, "conductivity_by_axis_within_one_100_nm_grain_W_per_m_K": {"a": 1.2, "b": 1.2, "c": 0.81}, "frequency_below_which_heat_is_carried_in_100_nm_grains_cm-1": {"50%": 49, "90%": 191}, "percent_of_heat_by_the_lowest_three_branches_in_100_nm_grains": 58, "lattice_thermal_diffusivity_mm2_per_s": 1.2, "isochoric_heat_capacity_MJ_per_m3_K": 1.26, "heat_carriers": {"median_free_path_nm": 17, "median_speed_km_per_s": 2.2, "median_lifetime_ps": 7.9, "percent_of_heat_capacity_that_carries_half_the_heat": 1.1}, "frequency_below_which_heat_is_carried_cm-1": {"50%": 36, "90%": 177}, "percent_of_heat_by_frequency_cm-1": {"0 to 25": 36, "25 to 50": 28, "50 to 75": 10, "75 to 100": 2, "100 to 125": 2, "125 to 150": 6, "150 to 175": 4, "175 to 200": 5, "200 to 225": 5, "over 225": 1}, "percent_of_heat_by_branch": {"1": 27, "2": 19, "3": 23, "4": 2, "5": 3, "6": 1, "7 to 18": 25}, "modes_that_carry_the_most_heat": [{"branch": 3, "at": "q = (1/15, 0, 1/5)", "equivalent_wavevectors": 8, "frequency_cm-1": 23, "speed_km_per_s": 3.6, "lifetime_ps": 45, "percent_of_heat": 5.4}, {"branch": 3, "at": "q = (1/15, 0, 0)", "equivalent_wavevectors": 4, "frequency_cm-1": 16, "speed_km_per_s": 3.5, "lifetime_ps": 50, "percent_of_heat": 3.4}, {"branch": 1, "at": "q = (1/15, 0, 0)", "equivalent_wavevectors": 4, "frequency_cm-1": 10, "speed_km_per_s": 2.2, "lifetime_ps": 110, "percent_of_heat": 3.2}, {"branch": 3, "at": "q = (0, 0, 1/5)", "equivalent_wavevectors": 2, "frequency_cm-1": 17, "speed_km_per_s": 4.2, "lifetime_ps": 63, "percent_of_heat": 2.6}, {"branch": 1, "at": "q = (0, 0, 1/5)", "equivalent_wavevectors": 2, "frequency_cm-1": 9, "speed_km_per_s": 2.2, "lifetime_ps": 190, "percent_of_heat": 2.1}, {"branch": 2, "at": "q = (0, 0, 1/5)", "equivalent_wavevectors": 2, "frequency_cm-1": 9, "speed_km_per_s": 2.2, "lifetime_ps": 190, "percent_of_heat": 2.1}, {"branch": 1, "at": "q = (1/15, 1/15, 1/5)", "equivalent_wavevectors": 8, "frequency_cm-1": 17, "speed_km_per_s": 2.1, "lifetime_ps": 54, "percent_of_heat": 1.9}, {"branch": 1, "at": "q = (1/15, 0, 1/5)", "equivalent_wavevectors": 8, "frequency_cm-1": 14, "speed_km_per_s": 2.3, "lifetime_ps": 35, "percent_of_heat": 1.8}], "heat_capacity_weighted_anharmonic_linewidth_percent_of_frequency": 5.2, "cubic_forces_at_classical_thermal_displacements_percent_of_harmonic": 25, "four_phonon_percent_of_heat_carrying_phonons_scattering": 12, "tunnelling_percent_of_conductivity": 10}, "structure": {"cell": {"a": 4.811, "c": 16.891}, "sites": [["Ca", "4c", 0, 0.5, 0], ["Ca", "4e", 0, 0, 0.1741], ["Bi", "4e", 0, 0, 0.3635]], "relaxed_in": "r²SCAN+rVV10", "starting_structure": "a calculated one from the Materials Project"}, "ground_state": {"method": "r²SCAN+rVV10", "program": "dft", "energy_above_hull_meV_per_atom": 0, "magnetic_order": "none"}, "notes_on_the_results": {"notes": ["The conductivity would be 15% higher without four-phonon scattering, and 1% lower in the relaxation-time approximation.", "Our own correction for the longest sound waves, which phono3py's mesh samples poorly, gives 10% of the conductivity.", "Tunnelling isn't calculated again for the mean values without four-phonon scattering, with one isotope of each element and in grains, but is held at 0.15 W/(m K).", "By the fitted force constants, the lowest optical mode at Γ is 56 cm⁻¹, moving the atoms mostly perpendicular to c, with 95% of its kinetic energy on Bi; and the lowest mode of the waves that double the cell, at the zone-boundary point q = (0, 0, 1), is 32 cm⁻¹, moving the atoms mostly perpendicular to c, with 80% of its kinetic energy on Bi and 20% on Ca (13% on Ca1). Under 40 cm⁻¹ the fit can be off by tens of cm⁻¹, and can hide a weak instability.", "At 600 K its phonons are strongly damped. Heat then also shifts their frequencies, which is left out, and can change the value by a third or more.", "A separate calculation of its harmonic spectrum, by frozen waves, found no imaginary mode at its own wavevectors."]}, "run_times": {"this_property": ["Drawing of randomly displaced supercells: 1 s on 4 vCPUs (AMD EPYC).", "r²SCAN+rVV10 single point, 112 runs: from 11 s (18 atoms, 30 k-points) to 94 s (30 atoms, 4×4×4 k-mesh) on 16 vCPUs, summing to 49 min.", "phono3py and FourPhonon, phonon Boltzmann transport with three-phonon scattering and randomly sampled four-phonon processes, after a fit of force constants to given forces (6 atoms, 2,250 three-phonon q-points): 3.4 min on 16 vCPUs (AMD EPYC).", "Together these used 14 vCPU-hours."]}}